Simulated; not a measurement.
{"formula": "Ca5CuO6", "space_group": "C2/m", "property": "magnetic ground state among collinear orders", "method": {"name": "r²SCAN", "program": "dft", "known_error": "On insulators without a U in our tests, it told rightly whether a magnet has a net moment or is an antiferromagnet in 124 of 135, missed measured ordered moments by 0.4 μB on average, and gave an order to 9 of 22 that really have none. Its competing phases and elements may have used one too. Put on one zero, their energies agreed within 0.13 meV per atom in nine of ten, but about one magnetic run in fifty ended in another state."}, "notes": ["The moments are spins alone, and a site's is that within a sphere whose radius is about 0.4 of its atom's shortest bond.", "A label such as O1 counts that element's sites, in the structure's order."], "caution": "Some of these results are doubtful; see the notes after them.", "structure": {"cell": {"a": 5.713, "b": 10.109, "c": 5.704, "beta": 107.64}, "sites": [["Ca", "2a", 0, 0, 0], ["Ca", "4g", 0, 0.3359, 0], ["Ca", "4h", 0, 0.1698, 0.5], ["Cu", "2d", 0, 0.5, 0.5], ["O", "4i", 0.2747, 0, 0.7223], ["O", "8j", 0.2428, 0.1662, 0.2427]], "relaxed_in": "r²SCAN", "starting_structure": "a calculated one from the Alexandria database"}, "values": {"magnetic_order": "antiferromagnetic", "kind_of_order_is_decided_in_this_method": false, "net_moment_μB_per_formula_unit": 0.0, "site_moments_μB": {"Cu": [0.64, -0.64], "O1": [0.09, -0.09], "O2": [0.04, -0.04]}, "list_of_orders": [{"order": "the ground state's order (spins opposed in half of the Cu–Cu pairs at 5.71 Å and all at 5.81 Å)", "energy_meV_per_magnetic_atom": -0.9}, {"order": "spins opposed in half of the Cu–Cu pairs at 5.71 Å and half at 5.81 Å", "energy_meV_per_magnetic_atom": -0.7}, {"order": "spins opposed in half of the Cu–Cu pairs at 5.71 Å and none at 5.81 Å", "energy_meV_per_magnetic_atom": -0.6}, {"order": "parallel spins", "energy_meV_per_magnetic_atom": 0}, {"order": "spins opposed in all of the Cu–Cu pairs at 5.71 Å and half at 5.81 Å", "energy_meV_per_magnetic_atom": 0.2}]}, "ground_state": {"method": "r²SCAN", "program": "dft", "energy_above_hull_meV_per_atom": 94}, "notes_on_the_results": {"notes": ["By their coarse meshes of k-points, the list's energies can be several meV off.", "The magnetic order is undecided, since the lowest states are too close to rank with confidence. One of them has a net moment of 1.0 μB per formula unit, and the values are for another. Spins are opposed in half of the Cu–Cu pairs at 5.71 Å and in all at 5.81 Å.", "This is the lowest state found from seven collinear starts. The list's distances and energies, per Cu, are from rougher runs with fewer k-points, on the structure relaxed from parallel spins. With the full k-points, and relaxed only where that promised a gain, this state lies 0.9 meV per Cu below parallel spins. Relaxing this order promised next to no gain, so its structure is the one to which the parallel start relaxed. The gap depends on the order: in r²SCAN and on the same k-points, another state, with a net moment of 1.0 μB per formula unit, has a gap that is 0.10 eV narrower. The list leaves out further states, from +0.4 up.", "Without a U, the gap in r²SCAN of a compound with moments on an open d shell can be several times too narrow."]}}